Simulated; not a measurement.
{"formula": "CoSn2O5", "space_group": "Cmcm", "property": "band gap", "method": {"name": "HSE06, without phonons or spin–orbit coupling, but for the values that name the coupling", "program": "dft", "known_error": "In our tests on 44 magnetic insulators of 3d metals, HSE06 missed the measured gap, mostly an edge of absorption, by 0.7 eV on average, and was usually too wide."}, "notes": ["Whether the gap is direct is judged in the zone of the magnetic cell, which is twice as large as the crystal's primitive cell and folds its bands.", "That is with the moments along c, and is only an estimate, since a magnet's band edges may be other states in the two methods.", "The remaining notes are on the crystal's structure and ground state.", "r²SCAN+U can choose the wrong magnetic order, or give one to a crystal that really has none."], "values": {"band_gap_eV": 2.28, "gap_type": "indirect", "least_direct_gap_eV": 2.42, "band_gap_with_spin_orbit_eV": 2.28, "sizes_of_the_largest_moments_within_atomic_spheres_μB": {"Co": 2.57}}, "structure": {"cell": {"a": 3.937, "b": 10.351, "c": 10.255}, "sites": [["Co", "4c", 0, 0.1862, 0.25], ["Sn", "8f", 0, 0.1363, 0.5668], ["O", "4c", 0, 0.777, 0.25], ["O", "8f", 0, 0.0515, 0.1137], ["O", "8f", 0, 0.3059, 0.0628]], "relaxed_in": "r²SCAN+U (U = 2.3 eV on Co)", "starting_structure": "a calculated one from the Open Quantum Materials Database"}, "ground_state": {"method": "r²SCAN+U", "program": "dft", "energy_above_hull_meV_per_atom": 49, "band_gap_eV": 1.53, "band_gap_with_spin_orbit_eV": 1.53, "magnetic_order": "antiferromagnetic"}, "notes_on_the_results": {"notes": ["Spin–orbit coupling doesn't change the gap in r²SCAN+U on this structure, and so is taken not to change HSE06's."]}, "run_times": {"this_property": ["HSE06 single point with band energies (32 atoms, 24 k-points, bands at 6 k-points, spin-polarised): 1.7 min on 16 vCPUs (AMD EPYC)."]}}